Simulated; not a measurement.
{"formula": "SrRhZn3", "space_group": "P4/nmm", "property": "relaxed structure and formation energy", "method": {"name": "r²SCAN", "program": "dft", "known_error": "On alloys and other crystals with few anions or none in our tests, it missed measured formation enthalpies by 0.05 eV per atom and volumes by 1.5% on average. Its competing phases and elements may have used one too. Put on one zero, their energies agreed within 0.13 meV per atom in nine of ten, but about one magnetic run in fifty ended in another state."}, "notes": ["A learned potential took the relaxation's first steps, and DFT finished it. No distortion of lower symmetry was looked for, except any that an order of spins or orbitals brings, so the crystal may be unstable against one.", "The hull is built from a list of measured and predicted phases of these elements, in the same method. Most of those were relaxed by a learned potential and then loosely by DFT, which in a few left the potential's cell as it was.", "In our tests the cohesive energies of 22 transition metals missed by 0.4 eV per atom on average, and a compound carries its elements' errors in proportion.", "The states at the Fermi level are averaged over about 0.1 eV.", "A label such as Zn1 counts that element's sites, in the structure's order.", "The formation energy is relative to fcc Sr (ferromagnetic in r²SCAN, unlike the real metal; the moments lower it by about 8 meV per atom), fcc Rh and hcp Zn.", "Our list of phases has no other structure of this formula, so none was compared."], "structure": {"origin_choice": 2, "cell": {"a": 6.386, "c": 5.05}, "sites": [["Sr", "2a", 0.75, 0.25, 0], ["Rh", "2c", 0.25, 0.25, 0.3121], ["Zn", "2c", 0.25, 0.25, 0.8219], ["Zn", "4e", 0, 0, 0.5]], "relaxed_in": "r²SCAN", "before_relaxation": {"source": "a calculated one from the Open Quantum Materials Database", "space_group": "P4/nmm", "origin_choice": 2, "cell": {"a": 6.459, "c": 5.092}, "sites": [["Sr", "2a", 0.75, 0.25, 0], ["Rh", "2c", 0.25, 0.25, 0.3117], ["Zn", "2c", 0.25, 0.25, 0.8231], ["Zn", "4e", 0, 0, 0.5]]}}, "values": {"formation_energy_eV_per_atom": -0.377, "energy_above_hull_meV_per_atom": 4, "cohesive_energy_eV_per_atom": 2.71, "band_gap_eV": 0.0, "states_at_fermi_level_per_eV_per_atom": 0.44, "unenhanced_sommerfeld_coefficient_mJ_per_K2_per_mol_of_atoms": 1.04, "density_g_per_cm3": 6.24, "volume_Å3_per_atom": 20.59, "magnetic_order": "none", "dimensions_of_bonding": 3, "is_polar": false, "nearest_neighbours_Å": {"Rh–Zn": 2.45, "Sr–Zn": 3.32}, "neighbours": {"Sr": "12 Zn (4 at 3.32 and 8 at 3.39 Å) and 4 Rh at 3.56 Å", "Rh": "6 Zn (4 at 2.45, 1 at 2.48 and 1 at 2.57 Å) and 4 Sr at 3.56 Å", "Zn1": "2 Rh at 2.48 and 2.57 Å, 4 Zn at 2.78 Å and 4 Sr at 3.32 Å", "Zn2": "2 Rh at 2.45 Å (180° apart), 2 Zn at 2.78 Å and 4 Sr at 3.39 Å [4 more Zn at 3.19 Å]"}, "lowest_mixture_of_other_formulas": [{"formula": "SrRhZn2", "space_group": "Pnma", "share_of_atoms": 0.654, "formation_energy_eV_per_atom": -0.416, "structure_is_from": "Alexandria"}, {"formula": "SrZn5", "space_group": "Pnma", "share_of_atoms": 0.218, "formation_energy_eV_per_atom": -0.26, "structure_is_from": "the Materials Project"}, {"formula": "Rh2Zn5", "space_group": "Pbam", "share_of_atoms": 0.127, "formation_energy_eV_per_atom": -0.411, "structure_is_by_analogy": true}], "energy_above_that_mixture_meV_per_atom": 4}, "notes_on_the_results": {"notes": ["The relaxed crystal is itself among the listed phases, one from OQMD.", "No lower state came from starting with parallel spins."]}, "run_times": {"relaxation_and_ground_state": ["The learned potential PET-MAD, first guess at the structure, which DFT may not use (10 atoms): 11 s on 4 vCPUs (Intel Xeon).", "r²SCAN single point, 5 runs (10 atoms): from 14 s (160 k-points, light settings) to 18 s (160 k-points, spin-polarised, light settings) on 4 vCPUs, summing to 79 s.", "r²SCAN relaxation (10 atoms, 180 k-points, 6 steps): 26 s on 4 vCPUs (AMD EPYC).", "r²SCAN single point with band energies (10 atoms, 216 k-points, bands at 126 k-points): 13 s on 16 vCPUs (AMD EPYC).", "Together these used 11 vCPU-minutes."]}}